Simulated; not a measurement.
{"formula": "CsNa2NbO4", "space_group": "I-42m", "property": "electric field gradients and quadrupole couplings", "method": {"name": "r²SCAN", "program": "dft", "known_error": "In our tests on 74 crystals, 83 quadrupole couplings of various elements lay typically 10% from the measured ones, and within 25% four times in five, though small ones can be far off."}, "notes": ["The gradients are for atoms at rest. Vzz is the tensor's principal value of largest size. A coupling is the size of eQVzz/h, for the isotope's tabulated quadrupole moment Q (Stone, IAEA, INDC(NDS)-0833, 2021).", "The remaining notes are on the crystal's structure and ground state.", "In a wide-gap oxide of Ti, V, Nb, Ta, Mo or W, the gap in r²SCAN is typically 0 to 15% below the measured edge of absorption, by our tests."], "structure": {"cell": {"a": 6.006, "c": 7.944}, "sites": [["Cs", "2a", 0, 0, 0], ["Na", "4d", 0, 0.5, 0.25], ["Nb", "2b", 0, 0, 0.5], ["O", "8i", 0.1768, 0.1768, 0.3624]], "relaxed_in": "r²SCAN", "starting_structure": "a calculated one from the Alexandria database"}, "values": {"sites": {"Cs": {"Vzz_1e21_V_per_m2": -2.05, "asymmetry": 0.0, "isotope": "133Cs", "quadrupole_coupling_size_MHz": 0.17, "highest_NQR_line_MHz": 0.036}, "Na": {"Vzz_1e21_V_per_m2": 1.7, "asymmetry": 0.0, "Vzz_axis": "along c", "isotope": "23Na", "quadrupole_coupling_size_MHz": 4.27, "highest_NQR_line_MHz": 2.14}, "Nb": {"Vzz_1e21_V_per_m2": -3.03, "asymmetry": 0.0, "isotope": "93Nb", "quadrupole_coupling_size_MHz": 23.5, "highest_NQR_line_MHz": 3.91}, "O": {"Vzz_1e21_V_per_m2": -1.16, "asymmetry": 0.5, "isotope": "17O", "quadrupole_coupling_size_MHz": 0.72, "highest_NQR_line_MHz": 0.207}}}, "ground_state": {"method": "r²SCAN", "program": "dft", "energy_above_hull_meV_per_atom": 44, "magnetic_order": "none"}, "run_times": {"this_property": ["r²SCAN single point with electric field gradients (8 atoms, 7×7×7 k-mesh): 12 s on 4 vCPUs (Intel Xeon)."]}}